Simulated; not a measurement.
{"formula": "Rh2InP", "space_group": "Pmmn", "property": "relaxed structure and formation energy", "method": {"name": "r²SCAN", "program": "dft", "known_error": "On compounds other than oxides and halides in our tests, it missed measured formation enthalpies by 0.06 eV per atom and volumes by 1.6% on average. Its competing phases and elements may have used any of our builds. Put on one zero, their energies agreed within 0.13 meV per atom in nine of ten, but about one magnetic run in fifty ended in another state."}, "notes": ["A learned potential took the relaxation's first steps, and DFT finished it. No distortion of lower symmetry was looked for, except any that an order of spins or orbitals brings, so the crystal may be unstable against one.", "The hull is built from a list of measured and predicted phases of these elements, in the same method. Most of those were relaxed by a learned potential and then loosely by DFT, which in a few left the potential's cell as it was.", "In our tests the cohesive energies of 22 transition metals missed by 0.4 eV per atom on average, and a compound carries its elements' errors in proportion.", "The states at the Fermi level are averaged over about 0.1 eV.", "Our list of phases has no other structure of this formula, so none was compared."], "values": {"formation_energy_eV_per_atom": -0.727, "energy_above_hull_meV_per_atom": 0, "cohesive_energy_eV_per_atom": 4.89, "band_gap_eV": 0.0, "states_at_fermi_level_per_eV_per_atom": 0.28, "unenhanced_sommerfeld_coefficient_mJ_per_K2_per_mol_of_atoms": 0.67, "density_g_per_cm3": 8.93, "volume_Å3_per_atom": 16.34, "magnetic_order": "none", "dimensions_of_bonding": 3, "is_polar": false, "nearest_neighbours_Å": {"Rh–P": 2.31, "Rh–In": 2.84}, "neighbours": {"Rh": "3 P (2 at 2.31 and 1 at 2.34 Å), 4 Rh (1 at 2.76, 1 at 2.87 and 2 at 2.97 Å) and 3 In at 2.84 Å", "In": "6 Rh at 2.84 Å and 6 In (4 at 3.42 and 2 at 3.55 Å)", "P": "6 Rh (4 at 2.31 and 2 at 2.34 Å) [distorted PRh₆ trigonal prism]"}, "lowest_mixture_of_other_formulas": [{"formula": "Rh2P", "space_group": "Fm-3m", "share_of_atoms": 0.583, "formation_energy_eV_per_atom": -0.844, "structure_is_from": "the Materials Project"}, {"formula": "RhIn3", "space_group": "P4_2/mnm", "share_of_atoms": 0.333, "formation_energy_eV_per_atom": -0.392, "structure_is_from": "the Materials Project"}, {"formula": "RhP2", "space_group": "P2_1/c", "share_of_atoms": 0.083, "formation_energy_eV_per_atom": -0.741, "structure_is_from": "the Materials Project"}], "energy_above_that_mixture_meV_per_atom": -42}, "structure": {"origin_choice": 2, "cell": {"a": 3.547, "b": 5.626, "c": 6.552}, "sites": [["Rh", "4e", 0.25, 0.0051, 0.182], ["In", "2a", 0.25, 0.25, 0.5608], ["P", "2b", 0.25, 0.75, 0.8999]], "relaxed_in": "r²SCAN", "before_relaxation": {"source": "a guess, made by putting other elements into another crystal's structure, and relaxing or resizing it with learned potentials", "space_group": "Pmmn", "origin_choice": 2, "cell": {"a": 3.491, "b": 5.703, "c": 6.538}, "sites": [["Rh", "4e", 0.25, 0.0054, 0.1816], ["In", "2a", 0.25, 0.25, 0.5588], ["P", "2b", 0.25, 0.75, 0.9032]]}}, "notes_on_the_results": {"notes": ["Through its 3 P, Rh shares edges with 3 Rh, and corners with 9 Rh (Rh–P–Rh 76 to 153°). That count leaves out In.", "The formation energy is relative to fcc Rh, tetragonal In and black P (measured enthalpies usually start from red P or else from white P, which lies higher).", "The relaxed crystal is itself among the listed phases, one built by analogy with a form of Ni₂InP.", "No lower state came from starting with parallel spins.", "Its electrons could fill whole bands, but these overlap the next by at least 1.95 eV."]}, "run_times": {"relaxation_and_ground_state": ["The learned potential PET-MAD, first guess at the structure, which DFT may not use (8 atoms): 12 s on 4 vCPUs (AMD EPYC).", "r²SCAN single point, 5 runs (8 atoms): from 9 s (240 k-points, light settings) to 15 s (240 k-points, spin-polarised, light settings) on 4 vCPUs (AMD EPYC), summing to 60 s.", "r²SCAN relaxation (8 atoms, 320 k-points, 6 steps): 10 s on 16 vCPUs (AMD EPYC).", "r²SCAN single point with band energies (8 atoms, 320 k-points, bands at 282 k-points): 8 s on 16 vCPUs (AMD EPYC).", "Together these used 9.6 vCPU-minutes."]}}